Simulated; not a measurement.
{"step": "Si3H8* → SiH3SiH2SiH2* + H*", "covered_by": "Cl*, 8 in the cell, or 6.9 a nm²", "face": "NiSi(111)", "about": "Part of a network of reactions for the thermal atomic layer deposition of NiSi on itself. The slab was cut from the crystal at rev-vdW-DF2's lattice (a = 5.156, b = 3.364, c = 5.600 Å), and is 8.2 Å thick, with its lowest 57% of atoms held and Ni and Si outermost. In rev-vdW-DF2 it had the lowest surface energy, by only 1 to 3%, of 39 endings of 9 low-index faces that aren't polar, each in its smallest cell, at chemical potentials midway between those of the film's equilibria with its two neighbouring solids. In rev-vdW-DF2's tests of this slab with Cl, CO and an adatom, a finer k-mesh than the energies' moved an energy of adsorption by up to 0.01 eV (0.8%), a wider cell (where the site was the same) by 0.009 eV (0.7%), and more held layers by 0.03 eV (2.3%), where the percentages are of those energies' mean size.", "method": "Plane-wave PAW DFT in our DFT code. rev-vdW-DF2 made the structures and vibrations, from starts that learned potentials proposed, and r²SCAN+rVV10, optB88-vdW and RPBE are single points on those structures. optB88-vdW is close kin to rev-vdW-DF2, so their agreement shows little. RPBE has no dispersion, so it binds large fragments too weakly, to the slab and to each other. A star marks what is adsorbed. Energies are electronic, with no zero-point energy unless they say so. PET-MAD ran with D3 dispersion. The slab is Ni42Si48, with its lowest 51 atoms held, in a cell of 1.16 nm² by 27.5 Å, with a dipole correction. Its k-mesh is 2×2 shifted for structures and 3×3 shifted for energies, which are extrapolated from a Gaussian smearing of 0.2 eV. Each energy had a search for lower electronic states. rev-vdW-DF2's also tested for a magnet, and the other methods have spin only where it found one. In a bond or a structure the slab's atoms are marked (s) and the layer's (l), and z is from the slab's highest atom under the layer alone. Atoms count as bonded within 1.22 times the sum of their covalent radii plus 0.1 Å, and hollows of different stacking aren't told apart. Wavenumbers are with the slab held still, so by the reduced mass the stretch of a bond to one of its atoms is too low, by up to about half where that atom is much the lighter. The layer is held still too, so the stretch of a heavy atom's bond to one of its light atoms can be several times too low. The layer's copies are spectators, and whatever the equation names is added to them. Every structure has that same count, which stay whole on the slab but are arranged anew, and its energy is taken against the layer alone, as its own search arranged it, which needn't be the lowest way. What is added can squeeze the spectators into the rest of a small cell, which can cost more than on a wide face at this coverage. Only a metal atom that is added, bare or in a complex, may bond to spectators, and not if one of its ligands is their like. Any other bond to one counts as another species, and so as another step. Whether such a layer would form, or last at a process's temperature, isn't tested here. Each reactant and product is at its lowest found, in a cell of its own with the whole layer. But Si3H8* was sought by landing the free molecule, so a lower form may lie behind a barrier. A path may pass through such a form, and the values still count from the given one.", "the_layer_alone_in_rev-vdW-DF2": {"copies_by_their_bonds": {"Cl to 1 Si": 6, "Cl to 1 Ni and 1 Si": 2}}, "search": "The learned potential PET-MAD began 18 scans and 40 guesses with the bonds half made, tried tops in 64 further arrangements of the spectators, and refined the lowest. DFT tried 2 of its lowest paths, and a lower one may exist. Moves between sites, of the spectators too, are taken to be faster than the step.", "known_errors": ["Against 15 barriers of small molecules on Ru, Rh, Ir and NiAl, derived from measurements (three are those of functionals that match molecular beams, one of them RPBE), the mean absolute error was 0.41 eV (46% of the mean size) in rev-vdW-DF2, 0.50 (55%) in r²SCAN+rVV10, 0.35 (39%) in optB88-vdW and 0.16 (18%) in RPBE. On average rev-vdW-DF2 put the 7 from the gas 0.56 eV (77%) too low, the 5 splittings on the surface 0.29 eV (31%) too low and the 3 recombinations 0.28 eV (22%) too high. In rev-vdW-DF2, 29 differences between them of over 0.2 eV (0.87 on average) were 58% off, and 86% had the right sign. So rev-vdW-DF2 missed our pass mark (0.2 eV and 25%, with differences under 50% off and 85% right in sign). RPBE met it. Trends between faces are barely tested. No measured case had a halogen, a precursor or a large ligand, or was on Mo or a silicide.", "That check is of clean faces. Among spectators only two values were checked, water's binding among O on Ru and CO's barrier to burning among O on Rh (with 0.44 of a layer, against the measured 0.5), and the mean absolute error was 0.18 eV (20% of the mean size) in rev-vdW-DF2, 0.33 (37%) in r²SCAN+rVV10, 0.18 (21%) in optB88-vdW and 0.27 (30%) in RPBE. These are too few for a pass.", "A lower arrangement may exist. A fragment that is no step's reactant has seldom had such a start.", "Of 161 random states and tops on covered faces, a search twice as long from another seed found one lower by over 0.1 eV for 29 (18%), by 1.12 eV at most, and only a higher one for 25. It found one for 1 of the 2 that had none.", "In 14 random cases with no spin in the narrower cells, VASP's r²SCAN+rVV10 gave the saddles' heights over their two ends within 0.008 eV of this program's on average (1.0% of their mean size), and 0.04 eV at worst."], "outcome": "The top is a saddle that was converged on DFT's forces, with a negative curvature along its mode. DFT relaxations from its two sides gave the structures before and after it. Those could stop at 0.05 eV/Å, so either may be a shelf and no true minimum.", "top_above_the_reactants_eV": {"covered": {"rev-vdW-DF2": 0.3, "r²SCAN+rVV10": 0.26, "optB88-vdW": 0.43, "RPBE": 0.4, "range": "0.17 eV, 49% of their mean size (0.17 eV without RPBE)"}, "clean": {"rev-vdW-DF2": -0.02, "r²SCAN+rVV10": -0.21, "optB88-vdW": 0.15, "RPBE": 0.1}}, "top_above_the_free_molecule_eV": {"covered": {"rev-vdW-DF2": -0.26, "r²SCAN+rVV10": -0.37, "optB88-vdW": -0.18, "RPBE": 1.05, "range": "1.42 eV, 305% of their mean size (0.19 eV without RPBE)", "signs": "differ, but only by RPBE's"}, "clean": {"rev-vdW-DF2": -0.62, "r²SCAN+rVV10": -0.84, "optB88-vdW": -0.52, "RPBE": 0.38}}, "top_above_the_products_eV": {"covered": {"rev-vdW-DF2": 0.45, "r²SCAN+rVV10": 0.5, "optB88-vdW": 0.53, "RPBE": 0.46, "range": "0.08 eV, 16% of their mean size (0.08 eV without RPBE)"}, "clean": {"rev-vdW-DF2": 1.2, "r²SCAN+rVV10": 1.26, "optB88-vdW": 1.29, "RPBE": 1.23}}, "reaction_energy_eV": {"covered": {"rev-vdW-DF2": -0.15, "r²SCAN+rVV10": -0.25, "optB88-vdW": -0.09, "RPBE": -0.05, "range": "0.20 eV, 148% of their mean size (0.16 eV without RPBE)", "signs": "agree"}, "clean": {"rev-vdW-DF2": -1.22, "r²SCAN+rVV10": -1.47, "optB88-vdW": -1.14, "RPBE": -1.12}}, "rise_of_the_top_from_the_clean_face_eV": {"rev-vdW-DF2": 0.36, "r²SCAN+rVV10": 0.48, "optB88-vdW": 0.34, "RPBE": 0.67, "range": "0.33 eV, 71% of their mean size (0.14 eV without RPBE)", "signs": "agree"}, "rates": {"about": "By transition-state theory, at kT/h over the highest in free energy of the top and the two sides, with no tunnelling, diffusion or count of equivalent paths. Where two fragments meet, a constant is per site, and is to be multiplied by both coverages. The adsorbate's atoms vibrate harmonically on a rigid slab, with imaginary modes and those under 50 cm⁻¹ raised to that, which understates the entropy of what is loosely bound. They leave out the layer's own vibrations and the entropy of its arrangements.", "°C": [200, 300, 400], "forward": {"rev-vdW-DF2_zero_point_change_to_the_top_eV": -0.09, "rev-vdW-DF2_prefactor_over_the_top_at_300_°C_per_s": "3.5e+12", "log10_rate_constant_per_s": {"rev-vdW-DF2": [10.2, 10.7, 11.0], "r²SCAN+rVV10": [10.7, 11.1, 11.3], "optB88-vdW": [8.9, 9.5, 10.0], "RPBE": [9.2, 9.8, 10.3], "range": [1.8, 1.6, 1.3], "range_without_RPBE": [1.8, 1.6, 1.3]}}, "backward": {"rev-vdW-DF2_zero_point_change_to_the_top_eV": -0.05, "rev-vdW-DF2_prefactor_over_the_top_at_300_°C_per_s": "8.4e+12", "log10_rate_constant_per_s": {"rev-vdW-DF2": [8.6, 9.4, 10.0], "r²SCAN+rVV10": [8.1, 9.0, 9.6], "optB88-vdW": [7.8, 8.8, 9.4], "RPBE": [8.6, 9.4, 9.9], "range": [0.8, 0.6, 0.6], "range_without_RPBE": [0.8, 0.6, 0.6]}}, "from_the_gas": {"about": "Of an ideal gas that is trapped at every collision, and then either leaves or takes this step, on 15 sites a nm². It assumes a free way to where the path begins, which may be a ready hole in the layer, so the real chance may be orders of magnitude lower.", "collisions_per_site_and_s_at_10_Pa": [8400.0, 7600.0, 7000.0], "log10_chance_per_collision_if_the_way_in_is_free": {"rev-vdW-DF2": [-2.5, -2.9, -3.1], "r²SCAN+rVV10": [-1.3, -1.9, -2.3], "optB88-vdW": [-3.3, -3.6, -3.7], "RPBE": [-16.4, -14.3, -12.9], "range": [15.1, 12.4, 10.6], "range_without_RPBE": [2.0, 1.7, 1.4]}}}, "in_rev-vdW-DF2": {"apart": {"Si3H8*": "Si to 1 Ni; H to 1 Ni", "H*": "H to 1 Si", "SiH3SiH2SiH2*": "Si to 1 Ni and 1 Si; H to 1 Si"}, "along_the_path": {"before": {"eV_against_the_top_on_the_structures_mesh": -0.29, "parting_Si8–H9_Å": 1.58, "bonded": "Si to 1 Ni; H to 1 Ni"}, "top": {"eV_against_the_top_on_the_structures_mesh": 0.0, "parting_Si8–H9_Å": 2.09, "bonded": "Si to 1 Ni and 1 Si; H to 1 Ni; H to 1 Si"}, "after": {"eV_against_the_top_on_the_structures_mesh": -0.09, "parting_Si8–H9_Å": 2.45, "bonded": "Si to 1 Ni and 1 Si; H to 2 Ni and 1 Si; H to 1 Si"}}, "at_the_top": {"bonds_to_the_slab_Å": {"Si8–Ni(s)": [2.28], "Si8–Si(s)": [2.7], "H9–Ni(s)": [1.52], "H11–Si(s)": [1.78]}, "own_bonds_Å": {"Si1–H2": 1.49, "Si1–H3": 1.49, "Si1–H4": 1.49, "Si1–Si5": 2.35, "Si5–H6": 1.5, "Si5–H7": 1.49, "Si5–Si8": 2.36, "Si8–H10": 1.5, "Si8–H11": 1.62}, "bader_charge_e": 0.04, "bader_charges_e": {"Si1": 2.04, "Si5": 1.38, "Si8": 1.22}, "work_function_eV": {"the_layer_alone": 5.57, "with_it": 5.08}, "wavenumbers_cm-1": "493i 46 49 86 93 124 146 191 250 342 381 447 470 488 505 589 623 665 714 738 838 884 916 919 1011 1541 1762 2090 2121 2151 2161 2167 2184", "to_the_nearest_spectators_Å": ["H9–Cl(l) 2.51", "H11–Cl(l) 2.65", "H10–Cl(l) 2.73"], "structure_Å": "Si1 0.00 0.00 5.16; H2 -1.36 0.29 4.64; H3 0.77 1.27 5.28; H4 -0.10 -0.64 6.50; Si5 1.18 -1.47 3.76; H6 2.48 -1.82 4.41; H7 0.44 -2.72 3.44; Si8 1.89 -0.52 1.72; H9 0.16 -1.30 0.85; H10 2.93 0.55 1.94; H11 2.79 -1.79 1.27; Si(s) 2.28 -2.15 -0.40; Ni(s) 0.75 -0.43 -0.25; Cl(l) -2.09 -1.15 1.95; Cl(l) 3.45 -4.28 1.88; Cl(l) 5.25 1.99 1.99"}}, "notes": ["Si3H8* is bound differently on the clean face (no bond to the slab), so the two faces' values are of unlike states.", "Where a top lies below the reactants or the products, the barrier is only the rise to the higher of those.", "In RPBE the reactant lies above the free molecule at this structure, so barriers and rates from that state mean little there."], "doubts": ["The barrier to getting through the layer from the gas has no estimate here, and may be what limits this step.", "Some of these results are doubtful; see the notes after them."], "notes_on_the_results": {"doubts": ["In rev-vdW-DF2 1 of 6 starts of Si3H8* didn't stay as they were. The lowest of those became SiH3SiH2SiH2* + H*, 0.70 eV above the given state, which may be short-lived.", "In rev-vdW-DF2 3 of 5 starts of Si3H8* on the clean face didn't stay as they were. The lowest of those became SiH3SiH2SiH2* + H*, 0.87 eV below the given state, which may be short-lived."]}, "run_times": ["a search for a fragment's layers with the learned potential PET-MAD (106 atoms): 2,197 s on 16 vCPUs (AMD EPYC).", "anneals by molecular dynamics, and relaxations with a learned potential, and not DFT (98 atoms): 112 s on one shared H100.", "relaxations with a learned potential, and not DFT (98 atoms): 1 s on one shared H100.", "rev-vdW-DF2 relaxation of a slab in our DFT code, 4 runs (98 atoms): 70 to 90 s each on 16 vCPUs (AMD EPYC).", "rev-vdW-DF2 single point on a slab in our DFT code, with a search for lower electronic states, 4 runs (98 to 109 atoms): 77 to 470 s each on 16 vCPUs (AMD EPYC, Intel Xeon).", "a search for a fragment's poses with the learned potential PET-MAD (101 atoms): 1,032 s on 16 vCPUs (AMD EPYC).", "a search for a step's saddles with the learned potential PET-MAD, 2 runs (101 to 109 atoms): 1,723 to 2,525 s each on 16 vCPUs (AMD EPYC).", "a search for a fragment's poses among spectators with the learned potential PET-MAD (109 atoms): 957 s on 16 vCPUs (AMD EPYC).", "rev-vdW-DF2 search for a saddle and its ends in our DFT code, with the learned potential PET-MAD choosing the steps (109 atoms): 938 s on 16 vCPUs (Intel Xeon).", "r²SCAN+rVV10 single point on a slab in our DFT code, with a search for lower electronic states, 2 runs (98 to 109 atoms): 129 to 205 s each on 16 vCPUs (AMD EPYC).", "optB88-vdW single point on a slab in our DFT code, with a search for lower electronic states, 2 runs (98 to 109 atoms): 130 to 143 s each on 16 vCPUs (Intel Xeon).", "RPBE single point on a slab in our DFT code, with a search for lower electronic states, 2 runs (98 to 109 atoms): 84 to 117 s each on 16 vCPUs (Intel Xeon).", "rev-vdW-DF2 force constants of an adsorbate by finite differences in our DFT code, 2 runs (109 atoms): 385 to 1,025 s each on 16 vCPUs (AMD EPYC, Intel Xeon)."]}